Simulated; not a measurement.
{"formula": "SrScAs", "space_group": "I4/mmm", "property": "optical response and colour of a metal", "method": {"name": "r²SCAN+rVV10", "program": "dft", "known_error": "In our tests on 21 metals, its reflectance near 633 nm missed the measured one by 4 percentage points in the median, but by 19 to 28 in copper, TiN and AuAl₂, and in an earlier test by 38 in VN."}, "notes": ["The spectrum is that of independent particles, without local fields or spin–orbit coupling. The free electrons' damping isn't calculated, but taken as 0.1 eV. The transitions between bands are smeared by 0.1 eV, and their lifetimes, which would smooth peaks and dips, are left out.", "A reflectance is a flat surface's at normal incidence, and the colour is that of its mirror reflection in daylight. They and ε are means over polarisations. The film is free-standing and has that mean ε, and the sunlight is AM1.5G. The sphere is far smaller than the wavelength, and a value for a range is a mean over photon energy. The dip is the lowest clear local minimum from 390 to 750 nm, and its place is only rough.", "These are the figures of the magnetic order that is given, and can change much with that order. The plasma energy and colour can be far off if the moments are false.", "The lowest plasmon is taken as the first energy at which ε₁ rises through zero with an ε₂ under 2, or under 5 if that zero is sharp. The strongest peak of energy loss can lie far higher. Over 8 eV ε₁ often grazes zero, so the plasmon can be many eV wide, and another zero could have counted. Its energy hasn't been tested against measurement.", "The remaining notes are on the crystal's structure and ground state.", "r²SCAN+rVV10 can give a metal moments that are too large, or that the real one lacks, and can choose the wrong order."], "values": {"unscreened_plasma_energy_of_free_electrons_eV": 2.23, "least_unscreened_plasma_energy_over_polarisations_eV": 0.93, "polarisation_of_plasmon_and_onset": "across c", "lowest_plasmon_eV": 13.79, "interband_onset_eV": null, "reflectance_percent": {"450 nm": 35, "550 nm": 29, "633 nm": 21, "650 nm": 21}, "permittivity_at_633_nm": {"ε1": 5.6, "ε2": 3.3}, "dip_in_reflectance": {"wavelength_nm": 650, "reflectance_percent": 21}, "interband_ε2": {"0.5 eV": 13, "0.75 eV": 14, "1 eV": 9.6, "1.25 eV": 7.0, "1.5 eV": 6.5, "2 eV": 3.0, "3 eV": 11, "5 eV": 8.8}, "colour_CIELAB": {"L*": 60, "a*": -7, "b*": -11, "C*": 13}, "sunlight_absorbed_by_an_opaque_piece_percent": 67, "daylight_through_a_10_nm_film_percent": 59, "width_of_hyperbolic_range_eV": 0.14, "absorption_of_a_small_sphere_in_water_um2_per_um3": {"400 to 700 nm": 9.5, "700 to 1350 nm": 9.5}, "mean_interband_ε2_from_800_to_2500_nm": 9.8}, "structure": {"cell": {"a": 4.414, "c": 15.978}, "sites": [["Sr", "4e", 0, 0, 0.1749], ["Sc", "4c", 0, 0.5, 0], ["As", "4e", 0, 0, 0.3803]], "relaxed_in": "r²SCAN+rVV10", "starting_structure": "a calculated one from the Alexandria database"}, "ground_state": {"method": "r²SCAN+rVV10", "program": "dft", "energy_above_hull_meV_per_atom": 40, "magnetic_order": "ferromagnetic"}, "notes_on_the_results": {"notes": ["The free electrons' plasma energy is 2.23 eV (2.7 across c and 0.9 along c). The plasmon is given for light polarised across c, where the crystal conducts best. That polarisation's ε₁ first rises through zero at 0.93 eV, but with an ε₂ of 9.0 that is too damped to count as a plasmon. The lowest zero that is sharp, or has little loss, is the plasmon at 13.79 eV.", "Up to 8 eV, the mean ε₂ of the transitions between bands has local peaks of 11 at 2.9 eV and 9.1 at 4.9 eV. For light polarised across c, the ε₂ of the transitions between bands is already over 1 at 0.3 eV, the lowest energy that is looked at, so no onset is given. A clear window, in which it stays under 1 just above the plasmon, is looked for only where the plasmon lies under 5 eV.", "Between 0.5 and 5 eV, a small sphere of it in water absorbs with its most prominent peak at 1.78 eV, where its cross-section for each volume is 11 μm² per μm³ and ε is 4.1 + 5.3i for the polarisation that absorbs most. By 5 eV that cross-section has risen further, to 50. The sphere's plasmon needs ε₁ near −3.5 and a small ε₂.", "From 0.3 eV, the lowest energy that is looked at, to 0.44 eV the crystal is hyperbolic: ε₁ is negative for one polarisation and positive for another, and in both larger in size than ε₂. The loss matters least at 0.37 eV, where ε is −33 + 24i across c and 18 + 14i along c. Its upper end is set by the negative ε₁, and just beyond it ε is −18 + 18i across c."]}, "run_times": {"this_property": ["r²SCAN+rVV10 single point with independent-particle optics (6 atoms, 576 k-points, 102 bands, k·p interpolation between the k-points, spin-polarised): 91 s on 4 vCPUs (AMD EPYC)."]}}